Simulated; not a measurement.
{"formula": "BiCo4O8", "space_group": "C2/m", "property": "band gap", "method": {"name": "HSE06, without phonons or spin–orbit coupling", "program": "dft", "known_error": "In our tests on 44 magnetic insulators of 3d metals, HSE06 missed the measured gap, mostly an edge of absorption, by 0.7 eV on average, and was usually too wide."}, "notes": ["The least direct gap is taken within one spin.", "Spin–orbit coupling, which is left out, may narrow this gap.", "In our tests on 266 insulators with bismuth, it took 0.45 eV off the gap in the median, and up to 1.7.", "HSE06 with spin–orbit coupling isn't set up here for magnets.", "Coordinates of k are in the reciprocal axes of the conventional cell.", "The remaining notes are on the crystal's structure and ground state.", "r²SCAN+U can choose the wrong magnetic order, or give one to a crystal that really has none.", "With a U, an order of the d orbitals can distort a crystal far more than it really does."], "values": {"band_gap_eV": 1.8, "gap_type": "between opposite spins", "valence_top_at": "zone-boundary point k = (1, 0, −0.5)", "conduction_bottom_at": "Γ", "least_direct_gap_eV": 2.0, "least_direct_gap_at": "zone-boundary point k = (1, 0, −0.5)", "band_gap_with_spin_orbit_eV": null, "sizes_of_the_largest_moments_within_atomic_spheres_μB": {"Co": 0.96}}, "structure": {"cell": {"a": 9.718, "b": 5.641, "c": 6.44, "beta": 121.09}, "sites": [["Bi", "2a", 0, 0, 0], ["Co", "2c", 0, 0, 0.5], ["Co", "2d", 0, 0.5, 0.5], ["Co", "4f", 0.25, 0.25, 0.5], ["O", "4i", 0.2219, 0, 0.6711], ["O", "4i", 0.2695, 0, 0.3181], ["O", "8j", 0.0209, 0.2459, 0.3185]], "relaxed_in": "r²SCAN+U (U = 2.3 eV on Co)", "starting_structure": "a calculated one from the Alexandria database"}, "ground_state": {"method": "r²SCAN+U", "program": "dft", "energy_above_hull_meV_per_atom": 110, "band_gap_eV": 0.85, "band_gap_with_spin_orbit_eV": 0.83, "magnetic_order": "ferromagnetic"}, "notes_on_the_results": {"notes": ["The valence top is in the majority spin, and the conduction bottom in the other.", "The remaining notes are on the crystal's structure and ground state.", "The crystal's relaxation began in space group R-3m with 13 atoms in the primitive cell, and didn't keep that symmetry."]}, "run_times": {"this_property": ["HSE06 single point with band energies (13 atoms, 48 k-points, bands at 3 k-points, spin-polarised): 69 s on 16 vCPUs (AMD EPYC)."]}}